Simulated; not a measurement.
{"formula": "C7H9N3S", "space_group": "P2_1/c", "property": "electric field gradients and quadrupole couplings", "method": {"name": "r²SCAN+rVV10", "program": "dft", "known_error": "In our tests on 74 crystals, 83 quadrupole couplings of various elements lay typically 10% from the measured ones, and within 25% four times in five, though small ones can be far off."}, "notes": ["The gradients are for atoms at rest. Vzz is the tensor's principal value of largest size. A coupling is the size of eQVzz/h, for the isotope's tabulated quadrupole moment Q (Stone, IAEA, INDC(NDS)-0833, 2021). A site's number counts its element's sites in the structure's order.", "Our tests had no ²H, and no ¹⁴N in a molecule. Where water or a CH₃, NH₃ or NH₄ group turns, a measured coupling is an average, and can be far smaller.", "The remaining notes are on the crystal's structure and ground state.", "In a crystal of molecules, the gap in r²SCAN+rVV10 was typically 35 to 45% narrower than by G₀W₀ in our tests."], "values": {"sites": {"C1": {"Vzz_1e21_V_per_m2": 3.01, "asymmetry": 0.06}, "C2": {"Vzz_1e21_V_per_m2": 2.75, "asymmetry": 0.19}, "C3": {"Vzz_1e21_V_per_m2": 2.66, "asymmetry": 0.22}, "C4": {"Vzz_1e21_V_per_m2": 2.97, "asymmetry": 0.14}, "C5": {"Vzz_1e21_V_per_m2": -2.96, "asymmetry": 0.11}, "C6": {"Vzz_1e21_V_per_m2": 2.81, "asymmetry": 0.16}, "C7": {"Vzz_1e21_V_per_m2": 2.72, "asymmetry": 0.51}, "H1": {"Vzz_1e21_V_per_m2": 2.87, "asymmetry": 0.06, "isotope": "2H", "quadrupole_coupling_size_MHz": 0.199, "highest_NQR_line_MHz": 0.152}, "H2": {"Vzz_1e21_V_per_m2": 2.89, "asymmetry": 0.06, "isotope": "2H", "quadrupole_coupling_size_MHz": 0.2, "highest_NQR_line_MHz": 0.153}, "H3": {"Vzz_1e21_V_per_m2": 2.91, "asymmetry": 0.06, "isotope": "2H", "quadrupole_coupling_size_MHz": 0.201, "highest_NQR_line_MHz": 0.154}, "H4": {"Vzz_1e21_V_per_m2": 2.9, "asymmetry": 0.05, "isotope": "2H", "quadrupole_coupling_size_MHz": 0.2, "highest_NQR_line_MHz": 0.153}, "H5": {"Vzz_1e21_V_per_m2": 2.85, "asymmetry": 0.06, "isotope": "2H", "quadrupole_coupling_size_MHz": 0.197, "highest_NQR_line_MHz": 0.151}, "H6": {"Vzz_1e21_V_per_m2": 3.38, "asymmetry": 0.19, "isotope": "2H", "quadrupole_coupling_size_MHz": 0.234, "highest_NQR_line_MHz": 0.186}, "H7": {"Vzz_1e21_V_per_m2": 3.36, "asymmetry": 0.18, "isotope": "2H", "quadrupole_coupling_size_MHz": 0.232, "highest_NQR_line_MHz": 0.185}, "H8": {"Vzz_1e21_V_per_m2": 3.49, "asymmetry": 0.17, "isotope": "2H", "quadrupole_coupling_size_MHz": 0.241, "highest_NQR_line_MHz": 0.191}, "H9": {"Vzz_1e21_V_per_m2": 2.88, "asymmetry": 0.23, "isotope": "2H", "quadrupole_coupling_size_MHz": 0.199, "highest_NQR_line_MHz": 0.161}, "N1": {"Vzz_1e21_V_per_m2": -8.69, "asymmetry": 0.28, "Vzz_axis": "at 86° to the line to its nearest atom, an H", "isotope": "14N", "quadrupole_coupling_size_MHz": 4.29, "highest_NQR_line_MHz": 3.52}, "N2": {"Vzz_1e21_V_per_m2": -11.8, "asymmetry": 0.76, "Vzz_axis": "at 63° to the line to its nearest atom, an H", "isotope": "14N", "quadrupole_coupling_size_MHz": 5.81, "highest_NQR_line_MHz": 5.46}, "N3": {"Vzz_1e21_V_per_m2": -10.3, "asymmetry": 0.61, "Vzz_axis": "at 86° to the line to its nearest atom, an H", "isotope": "14N", "quadrupole_coupling_size_MHz": 5.1, "highest_NQR_line_MHz": 4.6}, "S": {"Vzz_1e21_V_per_m2": 21.7, "asymmetry": 0.44, "isotope": "33S", "quadrupole_coupling_size_MHz": 36.4, "highest_NQR_line_MHz": 18.8}}}, "structure": {"cell": {"a": 11.67, "b": 5.447, "c": 12.202, "beta": 89.13}, "sites": [["C", "4e", 0.0772, 0.1099, 0.1686], ["C", "4e", 0.0849, 0.2153, 0.5855], ["C", "4e", 0.1396, 0.138, 0.2638], ["C", "4e", 0.1548, 0.0108, 0.5985], ["C", "4e", 0.2102, 0.1575, 0.776], ["C", "4e", 0.2174, 0.5187, 0.1936], ["C", "4e", 0.3529, 0.2304, 0.4132], ["H", "4e", 0.0226, 0.5495, 0.6603], ["H", "4e", 0.0371, 0.2388, 0.5107], ["H", "4e", 0.1336, 0.0028, 0.3288], ["H", "4e", 0.163, 0.6262, 0.0343], ["H", "4e", 0.2725, 0.6764, 0.2048], ["H", "4e", 0.2654, 0.5432, 0.4131], ["H", "4e", 0.3284, 0.0576, 0.1419], ["H", "4e", 0.4186, 0.6242, 0.5783], ["H", "4e", 0.4576, 0.1876, 0.545], ["N", "4e", 0.2713, 0.1211, 0.8737], ["N", "4e", 0.3539, 0.5024, 0.5662], ["N", "4e", 0.3991, 0.1993, 0.0082], ["S", "4e", 0.4023, 0.5238, 0.8477]], "relaxed_in": "r²SCAN+rVV10", "starting_structure": "a measured one from the Crystallography Open Database"}, "ground_state": {"method": "r²SCAN+rVV10", "program": "dft", "energy_above_hull_meV_per_atom": 206, "magnetic_order": "none"}, "notes_on_the_results": {"notes": ["By Löwdin's projections, N1's p orbital along the axis of Vzz holds 1.62 electrons, and the two across it 1.23 each on average; N2's p orbital along the axis of Vzz holds 1.77 electrons, and the two across it 1.17 each on average; N3's p orbital along the axis of Vzz holds 1.63 electrons, and the two across it 1.17 each on average. These counts move charge from anions to cations, so they compare only between sites with like neighbours, and to about 0.03 electron. In our tests such counts followed large changes of a gradient, but not always those of about 10%."]}, "run_times": {"this_property": ["r²SCAN+rVV10 single point with electric field gradients (80 atoms, 60 k-points): 30 s on 16 vCPUs (AMD EPYC).", "r²SCAN+rVV10 single point (80 atoms, 60 k-points): 33 s on 16 vCPUs (AMD EPYC).", "Together these used 17 vCPU-minutes."]}}